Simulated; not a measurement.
{"formula": "La2SiBr2", "space_group": "P-3m1", "property": "relaxed structure and formation energy", "method": {"name": "r²SCAN+rVV10", "program": "dft", "known_error": "On layered crystals in our tests, it missed measured formation enthalpies by 0.08 eV per atom and volumes by 1.9% on average. Its competing phases and elements may have used any of our builds. Put on one zero, their energies agreed within 0.13 meV per atom in nine of ten, but about one magnetic run in fifty ended in another state."}, "notes": ["The hull is built from a list of measured and predicted phases of these elements, in the same method. Most of those were relaxed by a learned potential and then loosely by DFT, which in a few left the potential's cell as it was.", "The formation energy is relative to double hcp La, diamond Si and solid Br₂.", "Our list of phases has no other structure of this formula, so none was compared."], "caution": "Some of these results are doubtful; see the notes after them.", "structure": {"cell": {"a": 4.404, "c": 9.881}, "sites": [["La", "2d", "1/3", "2/3", 0.1724], ["Si", "1a", 0, 0, 0], ["Br", "2d", "1/3", "2/3", 0.6494]], "relaxed_in": "r²SCAN+rVV10", "before_relaxation": {"source": "a calculated one, made by putting other elements into a structure from the Materials Project or the Crystallography Open Database and relaxing it with the learned potential PET-OMat", "space_group": "P-3m1", "cell": {"a": 4.403, "c": 11.114}, "sites": [["La", "2d", "1/3", "2/3", 0.1539], ["Si", "1a", 0, 0, 0], ["Br", "2d", "1/3", "2/3", 0.6845]]}}, "values": {"formation_energy_eV_per_atom": -1.629, "energy_above_hull_meV_per_atom": 21, "cohesive_energy_eV_per_atom": 4.88, "band_gap_eV": 0.46, "gap_is_direct": false, "least_direct_gap_eV": 0.52, "density_g_per_cm3": 4.66, "volume_Å3_per_atom": 33.19, "magnetic_order": "none", "dimensions_of_bonding": 2, "is_polar": false, "nearest_neighbours_Å": {"La–Si": 3.06, "La–Br": 3.09}, "neighbours": {"La": "3 Si at 3.06 Å and 3 Br at 3.09 Å", "Si": "6 La at 3.06 Å [octahedron]", "Br": "3 La at 3.09 Å"}, "lowest_mixture_of_other_formulas": [{"formula": "La3SiBr3", "space_group": "I4_132", "share_of_atoms": 0.636, "formation_energy_eV_per_atom": -1.713, "structure_is_from": "the Materials Project"}, {"formula": "La3Si3Br2", "space_group": "C2/m", "share_of_atoms": 0.291, "formation_energy_eV_per_atom": -1.349, "structure_is_by_analogy": true}, {"formula": "LaBr3", "space_group": "P6_3/m", "share_of_atoms": 0.073, "formation_energy_eV_per_atom": -2.301, "structure_is_from": "the Materials Project"}], "energy_above_that_mixture_meV_per_atom": 21}, "notes_on_the_results": {"notes": ["DFT reaches this structure both by itself and after a learned potential has taken the relaxation's first steps. No distortion of lower symmetry was looked for, except any that an order of spins or orbitals brings, so the crystal may be unstable against one.", "With a gap as narrow as this crystal's, r²SCAN+rVV10 can put the wrong valley lowest, as it does in Ge.", "Through its 3 Br, La shares corners with 6 La (La–Br–La 91°). That count leaves out Si.", "The strongest bonds, judged by their lengths, form layers, and the shortest contact between those is Br–Br at 3.90 Å.", "No moments survive from a start with parallel spins.", "The band gap is indirect, from Γ to M. The least direct gap lies at M.", "In r²SCAN+rVV10, a gap as narrow as this crystal's is often half the real one, or less."]}, "run_times": {"relaxation_and_ground_state": ["The learned potential PET-MAD, first guess at the structure, which DFT may not use (5 atoms): 11 s on 4 vCPUs (Intel Xeon).", "r²SCAN+rVV10 single point, 4 runs (5 atoms): from 5 s to 11 s (both of those: 288 k-points) on 4 vCPUs, summing to 32 s.", "r²SCAN+rVV10 relaxation, 4 runs (5 atoms): from 5 s (75 k-points, 2 steps) to 36 s (243 k-points, 4 steps) on 4 vCPUs, summing to 63 s.", "r²SCAN+rVV10 single point with band energies, 2 runs (5 atoms, 196 k-points): 4 s (bands at 21 k-points) and 6 s (bands at 113 k-points) on 4 vCPUs (AMD EPYC).", "Together these used 7.7 vCPU-minutes."]}}